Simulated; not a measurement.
{"material": "Sr₀.₅Pb₀.₅SnO₃/LaInO₃ on LaInO₃(001)", "family": "junctions of perovskite oxides", "design": {"substrate": "LaInO3", "face": "001", "first": "Sr0.5Pb0.5SnO3", "second": "LaInO3"}, "junction": "Sr₀.₅Pb₀.₅SnO₃/LaInO₃ on LaInO₃(001)", "structure": "perovskite", "substrate": "LaInO₃", "face": "(001)", "method": {"program": "dft", "version": "0.2.0 for most permittivities and relaxations of superlattices", "settings": "PAW at 520 eV. Each layer is relaxed in r²SCAN as a strained bulk crystal. Its band edges are those of a dielectric-dependent hybrid, which is PBE0 with its share of exact exchange set once to the inverse of the layer's electronic permittivity in r²SCAN. r²SCAN adds the shifts from a finer k-mesh and from spin–orbit coupling. The potentials at the atoms of an r²SCAN superlattice line up the two layers, whose middles are held while the interfaces relax, and the barriers are the mean of its two interfaces'."}, "check_against_measurements": {"summary": "The barrier for holes was compared with five measured junctions (Schafranek et al., 2011; Treske et al., 2015; Baniecki et al., 2017; Kim et al., 2019; Hoffmann et al., 2026), which are too few for a verdict. Two of the five are photoemission values that their authors think 0.3 and 0.4 eV too small, and two more junctions were left out since laboratories disagree. Its mean error was 0.58 eV in a value, more than the measured values' mean size of 0.34 eV, and 0.43 eV in a change between two junctions, which beats predicting no change (0.73 eV) only through one of the five. Two barriers calculated as 1.1 eV were measured as 0.16 and 0.30 eV, and one calculated as −0.54 eV as 0.15 eV. HSE06, which hadn't been chosen beforehand, did better on the same five, with 0.37 eV in a value and 0.16 eV in a change. The barrier for electrons did worse than predicting no change, with a mean error of 1.2 eV on six junctions, whose values were derived from valence offsets and gaps, or from tunnelling fits that their authors call underestimates (Kim et al., 2017 and 2019; Cho et al., 2021). Alloys and the gaps are unchecked.", "properties": {"barrier for holes": {"bar": "missed, with too few cases, an error in a change of 0.43 eV, against a bar of 0.35 and 0.73 for predicting no change, and an error in a value of 0.58 eV, against a bar of 0.17", "least_change_taken_as_resolved": "0.75 eV"}}, "failed": {"barrier for electrons": "an error in a change of 0.83 eV, against a bar of 0.13 and 0.27 for predicting no change"}}, "warnings": "An alloy is one small ordered cell, the interfaces are undoped, and the atoms don't vibrate. Whether a layer could be grown, or would relax its strain, separate or take another structure, is untested. Each bulk layer keeps a centre of inversion, so a ferroelectric is calculated unpolarised. The superlattice's free planes can polarise. In five junctions with a titanate, barring their moves in the plane changed the r²SCAN line-up by up to 0.05 eV. Relaxed in the DFT code's r²SCAN, eleven alloys' lattice constants lay from 0.1% below to 0.8% above the interpolated ones, so an alloy's strains can be out by that much. Two B cations in equal amounts are in rock-salt order, whose gap may be far from a random alloy's. The layers share an AO plane at one interface and a BO₂ plane at the other, and the barriers are the mean of the two. Those planes leave no charge even where the cations' valences differ, so any electron gas is left out.", "definitions": "The barrier for electrons is the second layer's conduction edge less the first's, and that for holes is the first's valence edge less the second's. Of the four methods, the last is the result, and the only one that the check against measurements speaks of. The substrate only sets the lattice in the plane. Strain is positive under tension, against a lattice that in an alloy is interpolated linearly between calculated ones.", "barriers_from_the_first_layer_into_the_second_eV": {"r²SCAN": {"electrons": 1.197, "holes": 0.221}, "HSE06": {"electrons": 1.261, "holes": 0.297}, "dielectric-dependent hybrid": {"electrons": 1.291, "holes": 0.362}, "that hybrid with spin–orbit coupling": {"electrons": 1.305, "holes": 0.36}}, "calculated_alignment": "straddling (type I)", "layers": [{"material": "Sr₀.₅Pb₀.₅SnO₃", "is_an_ordered_model_of_an_alloy": true, "strains_along_the_cell_vectors_in_the_plane_percent": [1.71, 1.71], "principal_strains_in_the_plane_percent": [1.71, 1.71], "strain_along_the_growth_percent": -1.51, "mean_bonds_A": {"Sn–O": 2.077}, "mean_B_O_B_angles_degrees": {"in the plane": 160.9, "across the plane": 156.3}, "electronic_permittivity_r2scan": 4.76, "share_of_exact_exchange": 0.21, "orbitals_of_the_edges_r2scan": {"valence": {"O 2p": 0.808, "Pb 6s": 0.183}, "conduction": {"O 2s": 0.145, "O 2p": 0.269, "Sn 5s": 0.53, "Sr 5s": 0.016, "Pb 6s": 0.038}}, "gap_eV": {"r²SCAN": 2.065, "HSE06": 2.741, "dielectric-dependent hybrid": 3.126, "that hybrid with spin–orbit coupling": 3.114}, "structure_before_relaxing_A": {"symbols": ["O", "O", "O", "O", "O", "O", "O", "O", "O", "O", "O", "O", "Sn", "Sn", "Sn", "Sn", "Sr", "Pb", "Sr", "Pb"], "cell": [[5.839, 0.0, 0.0], [0.0, 5.839, 0.0], [0.0, 0.0, 8.036963]], "positions": [[1.313775, 1.605725, -0.200924], [4.233275, 1.313775, 0.200924], [1.605725, 4.525225, -0.200924], [4.525225, 4.233275, 0.200924], [0.29195, 0.0, 2.009241], [2.62755, 2.9195, 2.009241], [1.313775, 1.605725, 4.219406], [4.233275, 1.313775, 3.817558], [1.605725, 4.525225, 4.219406], [4.525225, 4.233275, 3.817558], [-0.29195, 0.0, 6.027722], [3.21145, 2.9195, 6.027722], [0.0, 0.0, 0.0], [2.9195, 2.9195, 0.0], [0.0, 0.0, 4.018482], [2.9195, 2.9195, 4.018482], [2.9195, 0.0, 2.009241], [0.0, 2.9195, 2.009241], [2.9195, 0.0, 6.027722], [0.0, 2.9195, 6.027722]]}, "structure_after_relaxing_A": {"symbols": ["O", "O", "O", "O", "O", "O", "O", "O", "O", "O", "O", "O", "Sn", "Sn", "Sn", "Sn", "Sr", "Pb", "Sr", "Pb"], "cell": [[5.839, 0.0, 0.0], [0.0, 5.839, 0.0], [0.0, 0.0, 7.996749]], "positions": [[1.382592, 1.536316, 7.671119], [4.259186, 1.343807, 0.310417], [1.579814, 4.495193, 7.686332], [4.456408, 4.302684, 0.32563], [0.429692, 0.036547, 1.999187], [2.515956, 2.986362, 1.999187], [1.382592, 1.536316, 4.324004], [4.259186, 1.343807, 3.687957], [1.579814, 4.495193, 4.308792], [4.456408, 4.302684, 3.672745], [5.409308, -0.036547, 5.997562], [3.323044, 2.852638, 5.997562], [-0.0, 0.0, 0.0], [2.9195, 2.9195, 0.0], [-0.0, 0.0, 3.998375], [2.9195, 2.9195, 3.998375], [2.940624, -0.104171, 1.999187], [-0.107836, 2.854256, 1.999187], [2.898376, 0.104171, 5.997562], [0.107836, 2.984744, 5.997562]]}}, {"material": "LaInO₃", "is_an_ordered_model_of_an_alloy": false, "strains_along_the_cell_vectors_in_the_plane_percent": [0.0, 0.0], "principal_strains_in_the_plane_percent": [-0.0, -0.0], "strain_along_the_growth_percent": -0.03, "mean_bonds_A": {"In–O": 2.169}, "mean_B_O_B_angles_degrees": {"in the plane": 145.2, "across the plane": 142.3}, "electronic_permittivity_r2scan": 4.48, "share_of_exact_exchange": 0.223, "orbitals_of_the_edges_r2scan": {"valence": {"O 2p": 0.937, "In 4d": 0.052, "La 4f": 0.008}, "conduction": {"O 2s": 0.246, "O 2p": 0.161, "In 5s": 0.34, "La 5s": 0.021, "La 6s": 0.221, "La 4f": 0.008}}, "gap_eV": {"r²SCAN": 3.483, "HSE06": 4.299, "dielectric-dependent hybrid": 4.78, "that hybrid with spin–orbit coupling": 4.78}, "structure_before_relaxing_A": {"symbols": ["O", "O", "O", "O", "O", "O", "O", "O", "O", "O", "O", "O", "In", "In", "In", "In", "La", "La", "La", "La"], "cell": [[5.839, 0.0, 0.0], [0.0, 5.839, 0.0], [0.0, 0.0, 8.257]], "positions": [[1.313775, 1.605725, -0.20644], [4.233275, 1.313775, 0.20644], [1.605725, 4.525225, -0.20644], [4.525225, 4.233275, 0.20644], [0.291929, 0.0, 2.06425], [2.627571, 2.9195, 2.06425], [1.313775, 1.605725, 4.33494], [4.233275, 1.313775, 3.92206], [1.605725, 4.525225, 4.33494], [4.525225, 4.233275, 3.92206], [-0.291929, 0.0, 6.19275], [3.211429, 2.9195, 6.19275], [0.0, 0.0, 0.0], [2.9195, 2.9195, 0.0], [0.0, 0.0, 4.1285], [2.9195, 2.9195, 4.1285], [2.9195, 0.0, 2.06425], [0.0, 2.9195, 2.06425], [2.9195, 0.0, 6.19275], [0.0, 2.9195, 6.19275]]}, "structure_after_relaxing_A": {"symbols": ["O", "O", "O", "O", "O", "O", "O", "O", "O", "O", "O", "O", "In", "In", "In", "In", "La", "La", "La", "La"], "cell": [[5.839, 0.0, 0.0], [0.0, 5.839, 0.0], [0.0, 0.0, 8.254455]], "positions": [[1.163292, 1.755191, 7.760958], [4.082792, 1.164309, 0.493497], [1.756208, 4.674691, 7.760958], [4.675708, 4.083809, 0.493497], [0.657483, 0.253598, 2.063614], [2.262017, 3.173098, 2.063614], [1.163292, 1.755191, 4.620725], [4.082792, 1.164309, 3.63373], [1.756208, 4.674691, 4.620725], [4.675708, 4.083809, 3.63373], [5.181517, -0.253598, 6.190842], [3.576983, 2.665902, 6.190842], [0.0, 0.0, 0.0], [2.9195, 2.9195, 0.0], [0.0, 0.0, 4.127228], [2.9195, 2.9195, 4.127228], [2.993059, -0.274889, 2.063614], [-0.073559, 2.644611, 2.063614], [2.845941, 0.274889, 6.190842], [0.073559, 3.194389, 6.190842]]}}], "superlattice": {"thicknesses_A": {"LaInO₃": 22.7, "Sr₀.₅Pb₀.₅SnO₃": 26.0}, "atoms_held": [1, 3, 6, 8, 11, 14, 17, 20, 23, 26, 29, 31, 34, 36, 39, 42, 45, 48, 51, 53, 56, 59, 63, 66, 70, 73, 76, 79, 82, 85, 89, 92, 95, 98, 102, 105, 108, 111, 115, 118], "structure_before_relaxing_A": {"symbols": ["O", "O", "O", "O", "O", "O", "O", "O", "O", "O", "O", "O", "O", "O", "O", "O", "O", "O", "O", "O", "O", "O", "O", "O", "O", "O", "O", "O", "O", "O", "O", "O", "O", "In", "In", "In", "In", "In", "In", "In", "In", "In", "In", "In", "La", "La", "La", "La", "La", "La", "La", "La", "La", "La", "La", "O", "O", "O", "O", "O", "O", "O", "O", "O", "O", "O", "O", "O", "O", "O", "O", "O", "O", "O", "O", "O", "O", "O", "O", "O", "O", "O", "O", "O", "O", "O", "O", "O", "O", "O", "O", "O", "O", "O", "Sn", "Sn", "Sn", "Sn", "Sn", "Sn", "Sn", "Sn", "Sn", "Sn", "Sn", "Sn", "Sn", "Sr", "Sr", "Sr", "Pb", "Pb", "Pb", "Sr", "Sr", "Sr", "Sr", "Pb", "Pb", "Pb"], "cell": [[5.839, 0.0, 0.0], [0.0, 5.839, 0.0], [0.0, 0.0, 48.689186]], "positions": [[1.163292, 1.755191, 48.195688], [1.163292, 1.755191, 7.760958], [1.163292, 1.755191, 16.015413], [4.082792, 1.164309, 8.747952], [4.082792, 1.164309, 17.002407], [1.756208, 4.674691, 48.195688], [1.756208, 4.674691, 7.760958], [1.756208, 4.674691, 16.015413], [4.675708, 4.083809, 8.747952], [4.675708, 4.083809, 17.002407], [0.657483, 0.253598, 2.063614], [0.657483, 0.253598, 10.318069], [0.657483, 0.253598, 18.572524], [2.262017, 3.173098, 2.063614], [2.262017, 3.173098, 10.318069], [2.262017, 3.173098, 18.572524], [1.163292, 1.755191, 4.620725], [1.163292, 1.755191, 12.87518], [1.163292, 1.755191, 21.129635], [4.082792, 1.164309, 3.63373], [4.082792, 1.164309, 11.888185], [4.082792, 1.164309, 20.14264], [1.756208, 4.674691, 4.620725], [1.756208, 4.674691, 12.87518], [1.756208, 4.674691, 21.129635], [4.675708, 4.083809, 3.63373], [4.675708, 4.083809, 11.888185], [4.675708, 4.083809, 20.14264], [5.181517, 5.585402, 6.190842], [5.181517, 5.585402, 14.445297], [3.576983, 2.665902, 6.190842], [3.576983, 2.665902, 14.445297], [3.576983, 2.665902, 22.699752], [0.0, 0.0, -0.0], [0.0, 0.0, 8.254455], [0.0, 0.0, 16.50891], [2.9195, 2.9195, 8.254455], [2.9195, 2.9195, 16.50891], [0.0, 0.0, 4.127228], [0.0, 0.0, 12.381683], [0.0, 0.0, 20.636138], [2.9195, 2.9195, 4.127228], [2.9195, 2.9195, 12.381683], [2.9195, 2.9195, 20.636138], [2.993059, 5.564111, 2.063614], [2.993059, 5.564111, 10.318069], [2.993059, 5.564111, 18.572524], [5.765441, 2.644611, 2.063614], [5.765441, 2.644611, 10.318069], [5.765441, 2.644611, 18.572524], [2.845941, 0.274889, 6.190842], [2.845941, 0.274889, 14.445297], [0.073559, 3.194389, 6.190842], [0.073559, 3.194389, 14.445297], [0.073559, 3.194389, 22.699752], [1.382592, 1.536316, 24.373308], [1.382592, 1.536316, 32.370057], [1.382592, 1.536316, 40.366806], [4.259186, 1.343807, 25.009355], [4.259186, 1.343807, 33.006104], [4.259186, 1.343807, 41.002853], [4.259186, 1.343807, 0.310417], [1.579814, 4.495193, 24.388521], [1.579814, 4.495193, 32.38527], [1.579814, 4.495193, 40.382019], [4.456408, 4.302684, 25.024568], [4.456408, 4.302684, 33.021317], [4.456408, 4.302684, 41.018066], [4.456408, 4.302684, 0.32563], [0.429692, 0.036547, 26.698125], [0.429692, 0.036547, 34.694874], [0.429692, 0.036547, 42.691623], [2.515956, 2.986362, 26.698125], [2.515956, 2.986362, 34.694874], [2.515956, 2.986362, 42.691623], [1.382592, 1.536316, 29.022942], [1.382592, 1.536316, 37.019691], [1.382592, 1.536316, 45.01644], [4.259186, 1.343807, 28.386895], [4.259186, 1.343807, 36.383644], [4.259186, 1.343807, 44.380393], [1.579814, 4.495193, 29.00773], [1.579814, 4.495193, 37.004479], [1.579814, 4.495193, 45.001228], [4.456408, 4.302684, 28.371683], [4.456408, 4.302684, 36.368432], [4.456408, 4.302684, 44.365181], [5.409308, 5.802453, 22.699751], [5.409308, 5.802453, 30.6965], [5.409308, 5.802453, 38.693249], [5.409308, 5.802453, 46.689998], [3.323044, 2.852638, 30.6965], [3.323044, 2.852638, 38.693249], [3.323044, 2.852638, 46.689998], [0.0, 0.0, 24.698938], [0.0, 0.0, 32.695687], [0.0, 0.0, 40.692436], [2.9195, 2.9195, 24.698938], [2.9195, 2.9195, 32.695687], [2.9195, 2.9195, 40.692436], [2.9195, 2.9195, -0.0], [0.0, 0.0, 28.697313], [0.0, 0.0, 36.694062], [0.0, 0.0, 44.690811], [2.9195, 2.9195, 28.697313], [2.9195, 2.9195, 36.694062], [2.9195, 2.9195, 44.690811], [2.940624, 5.734829, 26.698125], [2.940624, 5.734829, 34.694874], [2.940624, 5.734829, 42.691623], [5.731164, 2.854256, 26.698125], [5.731164, 2.854256, 34.694874], [5.731164, 2.854256, 42.691623], [2.898376, 0.104171, 22.699751], [2.898376, 0.104171, 30.6965], [2.898376, 0.104171, 38.693249], [2.898376, 0.104171, 46.689998], [0.107836, 2.984744, 30.6965], [0.107836, 2.984744, 38.693249], [0.107836, 2.984744, 46.689998]]}, "structure_after_relaxing_A": {"symbols": ["O", "O", "O", "O", "O", "O", "O", "O", "O", "O", "O", "O", "O", "O", "O", "O", "O", "O", "O", "O", "O", "O", "O", "O", "O", "O", "O", "O", "O", "O", "O", "O", "O", "In", "In", "In", "In", "In", "In", "In", "In", "In", "In", "In", "La", "La", "La", "La", "La", "La", "La", "La", "La", "La", "La", "O", "O", "O", "O", "O", "O", "O", "O", "O", "O", "O", "O", "O", "O", "O", "O", "O", "O", "O", "O", "O", "O", "O", "O", "O", "O", "O", "O", "O", "O", "O", "O", "O", "O", "O", "O", "O", "O", "O", "Sn", "Sn", "Sn", "Sn", "Sn", "Sn", "Sn", "Sn", "Sn", "Sn", "Sn", "Sn", "Sn", "Sr", "Sr", "Sr", "Pb", "Pb", "Pb", "Sr", "Sr", "Sr", "Sr", "Pb", "Pb", "Pb"], "cell": [[5.839, 0.0, 0.0], [0.0, 5.839, 0.0], [0.0, 0.0, 48.689186]], "positions": [[1.222085, 1.781274, 48.480259], [1.163292, 1.755191, 7.760958], [1.163596, 1.754282, 16.002564], [4.082792, 1.164309, 8.747952], [4.075891, 1.16537, 17.013645], [1.885835, 4.700434, 48.489509], [1.756208, 4.674691, 7.760958], [1.751174, 4.67544, 16.00738], [4.675708, 4.083809, 8.747952], [4.670559, 4.093302, 17.026413], [0.593258, 0.2111, 2.087581], [0.657483, 0.253598, 10.318069], [0.646473, 0.261025, 18.560241], [2.328435, 3.109421, 2.057361], [2.262017, 3.173098, 10.318069], [2.266019, 3.171925, 18.553332], [1.164257, 1.758724, 4.601976], [1.163292, 1.755191, 12.87518], [1.083666, 1.807981, 21.038926], [4.08465, 1.160511, 3.648809], [4.082792, 1.164309, 11.888185], [4.063388, 1.161663, 20.182391], [1.775216, 4.679933, 4.597154], [1.756208, 4.674691, 12.87518], [1.678858, 4.615868, 21.073029], [4.695279, 4.061275, 3.659963], [4.675708, 4.083809, 11.888185], [4.658048, 4.077699, 20.228004], [5.18342, 5.581202, 6.197218], [5.181517, 5.585402, 14.445297], [3.580238, 2.659241, 6.199802], [3.576983, 2.665902, 14.445297], [3.482875, 2.794934, 22.737672], [0.045942, -0.084657, 0.015278], [0.0, 0.0, 8.254455], [-0.006284, 0.006414, 16.507311], [2.9195, 2.9195, 8.254455], [2.920179, 2.92193, 16.506393], [-0.010476, -0.010602, 4.143891], [0.0, 0.0, 12.381683], [0.007489, 0.007737, 20.625706], [2.938318, 2.92045, 4.14189], [2.9195, 2.9195, 12.381683], [2.880336, 2.906956, 20.627597], [2.965253, 5.59839, 2.059523], [2.993059, 5.564111, 10.318069], [2.979105, 5.566035, 18.584414], [5.773472, 2.621961, 2.07141], [5.765441, 2.644611, 10.318069], [5.76575, 2.656418, 18.600728], [2.846489, 0.272515, 6.19313], [2.845941, 0.274889, 14.445297], [0.074516, 3.187847, 6.189336], [0.073559, 3.194389, 14.445297], [0.060426, 3.191747, 22.618445], [1.282322, 1.641332, 24.294867], [1.382592, 1.536316, 32.370057], [1.393011, 1.533189, 40.364753], [4.202667, 1.295283, 25.054283], [4.259186, 1.343807, 33.006104], [4.285857, 1.379405, 41.004704], [4.121461, 1.300205, 0.493299], [1.59793, 4.513892, 24.332441], [1.579814, 4.495193, 32.38527], [1.564642, 4.491621, 40.371837], [4.537749, 4.223543, 25.040987], [4.456408, 4.302684, 33.021317], [4.427751, 4.342085, 41.008184], [4.553058, 4.134482, 0.53358], [0.45227, 0.011939, 26.690225], [0.429692, 0.036547, 34.694874], [0.427415, 0.120019, 42.685527], [2.509607, 3.0116, 26.690745], [2.515956, 2.986362, 34.694874], [2.521754, 2.990765, 42.68845], [1.384137, 1.533263, 29.025651], [1.382592, 1.536316, 37.019691], [1.394673, 1.562845, 44.987164], [4.242754, 1.319599, 28.3999], [4.259186, 1.343807, 36.383644], [4.297916, 1.407627, 44.346683], [1.587865, 4.495524, 29.003426], [1.579814, 4.495193, 37.004479], [1.634362, 4.562855, 44.967849], [4.471366, 4.289363, 28.371644], [4.456408, 4.302684, 36.368432], [4.433161, 4.353412, 44.389261], [5.343322, 5.65383, 22.749694], [5.413899, 5.776592, 30.695121], [5.409308, 5.802453, 38.693249], [5.426873, 6.082455, 46.659098], [3.325065, 2.858295, 30.69521], [3.323044, 2.852638, 38.693249], [3.321222, 2.786446, 46.712549], [-0.015809, 0.036851, 24.704299], [0.0, 0.0, 32.695687], [-0.000723, -0.00585, 40.687829], [2.928334, 2.918878, 24.691633], [2.9195, 2.9195, 32.695687], [2.919337, 2.934958, 40.693753], [2.89937, 2.934034, 0.036339], [0.005895, 0.006331, 28.696146], [0.0, 0.0, 36.694062], [0.01113, -0.026574, 44.681734], [2.920292, 2.909049, 28.695864], [2.9195, 2.9195, 36.694062], [2.921723, 2.95697, 44.692098], [2.951427, 5.696736, 26.719013], [2.940624, 5.734829, 34.694874], [2.942074, 5.76052, 42.695851], [5.743057, 2.885674, 26.710965], [5.731164, 2.854256, 34.694874], [5.728051, 2.767552, 42.684855], [2.87304, 0.205689, 22.640633], [2.901645, 0.10411, 30.699697], [2.898376, 0.104171, 38.693249], [2.918702, 0.149761, 46.653684], [0.106255, 3.008689, 30.70369], [0.107836, 2.984744, 38.693249], [0.041012, 2.718633, 46.656972]]}}, "run_times": ["r²SCAN relaxation of a strained layer in the DFT code, 4 runs (20 atoms): 38 to 165 s each on 16 vCPUs (AMD EPYC, Intel Xeon).", "r²SCAN bands and permittivity of a strained layer in the DFT code, 2 runs (20 atoms): 61 to 198 s each on 16 vCPUs (AMD EPYC, Intel Xeon).", "r²SCAN, HSE06, dielectric-dependent hybrid and spin–orbit levels of a strained layer in the DFT code, 2 runs (20 atoms): 222 to 256 s each on 16 vCPUs (AMD EPYC, Intel Xeon).", "r²SCAN relaxation of the superlattice (120 atoms): 377 s on 16 vCPUs (Intel Xeon)."]}